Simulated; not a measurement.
{"material": "amorphous Si₉₂O₈ at 2.261 g/cm³", "nominal_atomic_percent": {"O": 8.0, "Si": 92.0}, "how_its_cells_were_made": "Learned potentials (NEPs) cooled 6 melts of about 100 atoms (starting temperature 2400 to 2700 K) at 4.3 to 300 K/ps, at the stated density. Of several coolings of each, the amorphous one of lowest energy was annealed by the learned potential PET-MAD. The amorphous ones were 5 from NEP89 and 1 from the NEP fitted to PBEsol. VASP, in r²SCAN+rVV10 without spin, then relaxed each glass's atoms at 0 K. Springs hindered gas molecules from forming while it was hot. The density is an input. So fast a quench leaves far more dangling bonds than a real film has, and the composition may really crystallise or unmix.", "cell": "Number 2 of 6. One cell's values scatter about the glass's.", "atoms_in_the_cell": {"O": 8, "Si": 92}, "structure": {"method": "A learned potential's quench, last relaxed in r²SCAN+rVV10 by our DFT code.", "cubic_cell_side_angstrom": 12.582, "positions_angstrom": {"O": [[1.16, 5.26, 9.01], [8.25, 6.96, 11.75], [11.81, 3.37, 8.74], [11.32, 5.91, 8.22], [12.24, 7.59, 10.31], [11.92, 4.89, 10.8], [9.01, 4.43, 12.08], [10.1, 6.41, 0.92]], "Si": [[3.1, 9.74, 2.17], [11.26, 10.37, 11.04], [2.74, 9.12, 9.87], [0.55, 4.44, 11.88], [11.37, 7.5, 7.62], [5.65, 12.24, 7.58], [3.5, 4.0, 1.72], [6.66, 9.01, 2.35], [11.77, 2.82, 5.62], [4.32, 7.08, 12.15], [2.09, 5.95, 1.99], [6.9, 5.33, 1.7], [10.7, 7.82, 1.59], [3.26, 1.07, 4.05], [10.2, 7.73, 5.49], [4.57, 6.79, 4.63], [8.74, 1.46, 6.9], [12.29, 3.59, 1.44], [8.78, 3.33, 10.86], [12.17, 4.9, 9.18], [1.23, 2.09, 3.1], [5.03, 3.43, 10.81], [0.89, 8.12, 4.59], [8.68, 7.22, 10.16], [2.42, 0.5, 6.2], [0.13, 5.22, 3.01], [6.15, 12.52, 9.99], [2.01, 6.33, 12.27], [4.4, 6.38, 8.52], [1.61, 2.46, 11.34], [9.36, 11.48, 1.4], [4.63, 3.02, 3.55], [9.56, 3.39, 5.63], [6.14, 3.77, 6.76], [7.97, 7.01, 5.55], [4.32, 0.4, 0.88], [6.77, 3.17, 2.55], [10.2, 9.89, 4.46], [6.1, 10.87, 3.66], [4.82, 9.27, 0.57], [2.85, 9.22, 7.5], [0.96, 8.08, 11.24], [2.16, 5.92, 7.87], [8.22, 5.07, 9.11], [9.08, 9.38, 2.32], [8.88, 2.75, 3.44], [2.84, 7.7, 3.37], [0.03, 10.26, 4.18], [4.54, 11.48, 11.6], [12.23, 9.2, 0.3], [6.83, 8.61, 6.94], [2.45, 1.91, 0.9], [10.82, 8.34, 9.8], [11.15, 0.26, 2.16], [5.88, 4.59, 8.96], [6.46, 1.41, 0.98], [4.85, 8.03, 10.09], [3.35, 1.9, 9.89], [11.58, 7.09, 3.67], [10.19, 1.54, 11.67], [9.54, 12.11, 8.0], [9.47, 11.8, 11.62], [8.04, 11.16, 9.82], [2.24, 2.3, 7.75], [2.52, 4.19, 6.38], [5.08, 4.96, 0.2], [12.02, 0.96, 4.2], [4.06, 11.75, 2.92], [0.32, 11.73, 9.97], [8.71, 5.84, 0.27], [8.19, 4.95, 6.71], [6.61, 6.95, 3.48], [11.91, 12.46, 7.94], [8.99, 11.53, 5.74], [6.81, 1.95, 11.22], [0.99, 3.9, 4.67], [6.78, 10.76, 6.0], [2.74, 11.49, 9.97], [12.47, 0.9, 11.44], [12.48, 2.21, 7.76], [0.33, 12.04, 5.74], [1.06, 7.83, 6.89], [3.4, 11.53, 7.64], [7.13, 8.86, 9.34], [0.62, 0.08, 1.0], [7.45, 12.37, 2.43], [4.5, 4.53, 5.28], [0.87, 10.49, 1.87], [6.47, 1.48, 6.3], [10.32, 2.31, 1.45], [4.64, 7.84, 6.72], [8.03, 0.83, 4.49]]}}, "density": {"method": "It's an input.", "g_per_cm3": 2.26}, "pressure": {"method": "The static pressure at that density, in r²SCAN+rVV10 by our DFT code.", "known_error": "It was within 1.5 GPa of VASP's in 19 films. It depends on the quench, and isn't a prediction of a deposited film's stress.", "gpa": -2.2}, "thermal_conductivity": {"method": "Calculated by the harmonic theory of Allen and Feldman, in r²SCAN+rVV10 without spin, by our plane-wave PAW DFT code. That relaxed the cell's atoms again at its volume, to 0.003 eV/Å, and found its force constants by perturbation theory, at 500 eV and the k-point (¼, ¼, ¼). They were interpolated to 4×4×4 wavevectors, with the long-ranged forces of the Born charges. A mode's diffusivity sums its couplings to the others by the heat flux, and we gave that sum's delta function a Gaussian's standard deviation of 1.1 meV, which is four spacings of the lower half of the modes. The modes have Bose–Einstein statistics, and the structure is frozen at every temperature. Anharmonicity, the long free paths of sound waves, any electrons' heat and a film's interfaces are left out.", "known_error": "It failed its check, and can read far too low. For 17 films of silicon nitride, silicon and carbon at room temperature, it gave a median 0.7 of the measured value, and 0.4 to 1.0 for eight in ten. It told them apart no better than one constant does. Hydrogenated silicon came out at a third of the measured value, and a bulk diamond-like carbon at under a tenth. Three carbon films read 0.8 to 1.5 at room temperature, and 0.4 to 0.9 at 100 K.", "cautions": ["Some of these results are doubtful; see the notes after them."], "at_300_k_w_per_m_k": 0.766, "along_x_y_and_z_at_300_k_w_per_m_k": [0.714, 0.756, 0.828], "by_temperature_w_per_m_k": {"100 K": 0.469, "150 K": 0.612, "200 K": 0.691, "250 K": 0.738, "300 K": 0.766, "400 K": 0.797, "500 K": 0.813, "600 K": 0.822}, "notes_on_the_results": {"cautions": ["In this cell, halving or doubling the Gaussian changes the value at 300 K by 13%.", "In this cell, halving or doubling the Gaussian changes the value at 100 K by 19%."]}}, "dielectric_response": {"method": "Perturbation theory in r²SCAN+rVV10 by our DFT code, on a shifted 2×2×2 mesh, with the ions' part from the harmonic modes at Γ. One soft mode can dominate that part in a cell.", "known_error": "These weren't checked against measurements, and defect levels in a quenched cell's gap can inflate them. In 16 cells the electronic constant was a median 7% above that of a method in VASP, and the static one 11%.", "electronic_dielectric_constant": 15.3, "static_dielectric_constant": 16.3, "mean_born_charges_e": {"O": -2.89, "Si": 0.25}}, "run_times": ["r²SCAN+rVV10 relaxation, perturbation theory with a field and Allen–Feldman sums in our DFT code (100 atoms): 1,825 s on 16 vCPUs (AMD EPYC)."]}